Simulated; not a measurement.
{"material": "amorphous SiO₂/largely crystalline HfO₂ with an oxide layer of 75% La and 25% Dy", "family": "dipole layers between amorphous silica and largely crystalline hafnia", "design": {"dopant": "La", "codopant": "Dy", "share": 25}, "added_cations_1e14_per_cm2": {"Dy": 1.81, "La": 5.44}, "method": "Learned potentials made this structure. NEP89 quenched the two films, and PET-MAD relaxed them, and then, with every mass set to 25 u, melted the middle of the stack at 5000 K, held it at 3200 K for 4.5 ps, cooled it to 1400 K in 9 ps and then to 100 K, and relaxed it. r²SCAN in our DFT code at 500 eV (PAW, Γ point, dipole correction) then relaxed it for up to 12 steps, towards 0.12 eV/Å. Atoms tagged 0 stayed where the potentials put them, and those tagged 2 moved as one body. The undoped stacks' and crystalline oxides' values were calculated beforehand in our DFT code, with the same PAW files. A threshold shift is the vacuum step of a blank, which is the same stack with a layer of HfO₂, less this stack's. The learned potential is poor for open 4f shells, so it melted Y in place of Dy, and only the DFT relaxation tells the two apart. There Dy is trivalent, with its 4f electrons held in the core, so their levels are left out of the gap.", "check_against_measurements": "This method missed its check: for six elements, differences between mean shifts were 0.32 V off, where 0.25 was allowed and predicting no change gives 0.44. That supports a large change's direction, and not its size. The other quantities are unchecked. Measured with Dy alone, in other stacks: about −0.25 V from a 1 nm cap, of which an unknown share reached the interface (Van Elshocht et al., Journal of Vacuum Science and Technology B 27, 209, 2009).", "limits": "There is no silicon channel, gate metal or fixed charge, and the layer was put at the interface by hand. The potentials have no explicit long-range electrostatics. PET-MAD's energies favour large dipoles more than r²SCAN's do, so it probably exaggerates differences between layers. The slab's free faces can set its gap. The melt's height is fixed by an assumed volume for each oxide, which the added thickness mostly repeats.", "note": "This is one small glass. Its step scatters from glass to glass by 0.6 to 1.2 V, depending on the layer, so only the mean of many is a prediction. A state's shares are as our DFT code divides it among the atoms, and another division would give other shares.", "caution": "Some of these results are doubtful; see the notes after them.", "zero_of_the_shifts": "The blank only adds HfO₂ to HfO₂, which should shift nothing, yet its vacuum step lies 0.26 ± 0.05 V from that of the stack with no layer, for an unknown cause. So the zero of these shifts is unsure by about that much, and those from the blank were mostly more negative than the measured ones.", "threshold_shift_of_all_cells_V": {"mean": -0.62, "standard_error": 0.06, "cells": 127, "mean_from_the_stack_with_no_layer": -0.359}, "r2SCAN": {"vacuum_step_hafnia_less_silica_eV": -2.172, "slab_gap_eV": 3.812, "highest_filled_state_shares": {"Si": 0.01, "O": 0.92, "Hf": 0.0, "Dy": 0.01, "La": 0.06}, "lowest_empty_state_shares": {"Si": 0.0, "O": 0.39, "Hf": 0.61, "Dy": 0.0, "La": 0.0}, "threshold_shift_V": 0.479, "largest_force_left_eV_per_angstrom": 0.681, "dopants": {"Dy": {"effective_coordination_number": 5.56, "oxygen_bond_angstrom": 2.292, "share_of_its_oxygens_on_Si": 0.33, "share_of_its_oxygens_on_Hf": 0.5}, "La": {"effective_coordination_number": 5.7, "oxygen_bond_angstrom": 2.442, "share_of_its_oxygens_on_Si": 0.52, "share_of_its_oxygens_on_Hf": 0.43}}, "Si_O_Si_bridges": 42, "oxygens_on_one_Si": 12, "O_O_bonds": 0}, "structure_from_the_learned_potentials": {"cell_angstrom": [10.5, 10.5, 30.0], "elements": "Si O O O O O Si O O O O O Si Si O Si O O O Si O O O Si O Si Si Si O O Si Si O Si Si Si O O O Si Si O Si O O Si O O O O O Si O Si O O O O Si O Si O Si O O O O O O O O O O O O O O O Hf Hf O O O O O Hf Hf Hf Hf O O O O O O O Hf O Hf Hf O Hf O Hf Hf O O O O O Hf O O O O O O Hf O O O Hf O O Hf Hf O Hf O O Hf O Hf Hf O Hf O O O O O O Hf Hf O O O O Dy La La O O O Dy O O La La La O O La O", "tags": "11011111001111111000010010000111011000100000100000101010101000101110011111122212122121211121221121222221222111211212211212111112221221221112221111111111111111111111", "positions_angstrom": [[9.7, 2.613, 11.624], [4.095, 5.679, 13.162], [5.498, 1.942, 8.015], [8.532, 2.015, 17.043], [8.246, 1.926, 11.895], [3.547, 8.251, 9.998], [2.58, 6.99, 9.611], [1.56, 4.458, 13.689], [8.62, 5.064, 6.916], [3.021, 6.167, 8.222], [2.825, 2.324, 12.52], [9.36, 4.367, 14.821], [4.999, 8.128, 10.759], [6.828, 2.628, 12.29], [8.61, 6.877, 15.156], [8.39, 5.341, 15.653], [6.566, 9.242, 14.446], [2.45, 4.68, 6.013], [6.457, 4.384, 8.244], [3.416, 8.642, 6.477], [3.221, 0.674, 7.655], [8.124, 5.662, 9.554], [1.993, 8.897, 7.273], [6.089, 3.212, 7.193], [6.966, 4.155, 11.72], [8.752, 9.887, 7.538], [2.376, 6.126, 6.707], [6.188, 8.374, 8.028], [5.011, 3.895, 6.19], [3.614, 1.601, 10.095], [4.029, 5.542, 11.601], [3.968, 2.509, 11.394], [9.232, 0.253, 6.238], [8.137, 5.172, 11.111], [1.613, 2.859, 13.506], [0.744, 7.982, 7.799], [3.233, 3.182, 8.008], [9.786, 8.64, 7.71], [1.076, 7.559, 9.338], [7.53, 5.58, 8.032], [8.826, 3.444, 6.817], [0.48, 1.343, 7.856], [0.002, 1.269, 6.296], [3.533, 9.895, 5.446], [2.577, 6.058, 10.94], [3.462, 3.5, 6.409], [7.404, 2.807, 6.345], [4.726, 8.61, 7.41], [8.807, 0.345, 8.857], [3.287, 2.171, 5.502], [1.521, 2.119, 14.934], [3.953, 1.818, 8.557], [4.513, 0.376, 14.039], [2.821, 0.724, 6.049], [5.183, 6.518, 10.948], [9.991, 2.781, 5.889], [4.142, 4.049, 10.986], [9.069, 2.975, 8.359], [5.078, 9.307, 13.804], [6.768, 6.92, 7.609], [9.789, 1.638, 8.916], [0.836, 6.633, 6.869], [5.246, 1.718, 14.694], [7.237, 9.408, 7.364], [5.467, 1.974, 11.723], [10.378, 1.871, 10.368], [8.402, 6.407, 12.062], [3.229, 7.18, 5.796], [1.272, 0.677, 5.535], [9.508, 4.207, 11.33], [0.195, 2.372, 12.835], [6.1, 8.602, 9.648], [1.763, 8.791, 17.404], [1.725, 5.105, 17.048], [1.198, 1.63, 20.437], [10.288, 5.367, 24.505], [2.231, 5.373, 24.544], [7.8, 3.625, 22.736], [2.746, 1.996, 19.154], [1.083, 0.118, 24.124], [8.92, 5.305, 17.202], [10.326, 3.617, 22.547], [2.233, 8.867, 24.544], [6.653, 5.351, 20.638], [5.033, 5.379, 24.486], [10.379, 0.109, 20.499], [3.664, 8.872, 23.009], [0.126, 3.446, 20.505], [3.015, 5.374, 18.537], [3.948, 8.826, 20.904], [5.035, 1.878, 24.487], [1.737, 6.745, 19.505], [10.325, 7.119, 22.548], [5.074, 7.124, 22.527], [5.892, 1.364, 16.139], [6.458, 1.91, 20.512], [8.916, 5.375, 23.032], [4.373, 5.537, 16.932], [8.916, 1.875, 23.031], [1.084, 7.12, 24.126], [7.802, 7.127, 22.736], [6.324, 0.127, 24.119], [5.033, 8.876, 24.483], [2.753, 8.686, 19.123], [1.085, 3.619, 24.126], [2.545, 0.119, 22.726], [5.073, 3.622, 22.531], [6.862, 7.009, 18.719], [0.94, 7.209, 14.845], [1.755, 3.891, 19.472], [6.326, 3.626, 24.119], [9.443, 7.37, 18.822], [6.43, 8.853, 20.511], [7.473, 5.377, 24.549], [3.965, 1.92, 20.886], [2.548, 3.622, 22.729], [10.289, 8.875, 24.503], [7.879, 8.925, 19.035], [1.702, 1.574, 17.546], [2.235, 1.868, 24.544], [9.243, 0.082, 18.894], [6.326, 7.127, 24.116], [4.046, 5.342, 20.703], [9.546, 5.411, 20.747], [5.404, 7.06, 20.38], [8.147, 5.369, 19.099], [4.178, 3.451, 18.671], [3.665, 1.872, 23.012], [7.476, 1.878, 24.554], [7.798, 0.128, 22.737], [5.428, 3.664, 20.398], [7.473, 8.878, 24.55], [3.664, 5.374, 23.011], [5.29, 0.134, 20.357], [2.545, 7.122, 22.724], [8.916, 8.878, 23.03], [9.145, 8.872, 20.908], [6.846, 3.728, 18.688], [6.689, 0.154, 18.784], [5.072, 0.125, 22.53], [10.293, 1.869, 24.5], [10.324, 0.115, 22.545], [0.081, 7.29, 20.437], [7.974, 1.836, 18.971], [3.71, 0.095, 18.975], [7.93, 8.876, 16.991], [6.793, 5.12, 15.705], [10.322, 9.952, 15.619], [5.514, 3.654, 16.75], [10.276, 6.037, 13.266], [8.111, 0.329, 15.564], [4.338, 3.007, 14.97], [5.029, 8.934, 12.183], [9.167, 1.856, 20.887], [10.212, 7.964, 16.498], [4.154, 7.275, 18.773], [9.419, 3.518, 18.984], [6.229, 7.474, 16.126], [0.186, 3.334, 16.685], [2.036, 0.002, 15.787], [1.179, 9.093, 20.355], [4.195, 8.336, 14.785], [2.933, 5.995, 15.036], [6.65, 2.197, 13.871]]}, "structure_after_r2SCAN": {"cell_angstrom": [10.5, 10.5, 30.0], "elements": "Si O O O O O Si O O O O O Si Si O Si O O O Si O O O Si O Si Si Si O O Si Si O Si Si Si O O O Si Si O Si O O Si O O O O O Si O Si O O O O Si O Si O Si O O O O O O O O O O O O O O O Hf Hf O O O O O Hf Hf Hf Hf O O O O O O O Hf O Hf Hf O Hf O Hf Hf O O O O O Hf O O O O O O Hf O O O Hf O O Hf Hf O Hf O O Hf O Hf Hf O Hf O O O O O O Hf Hf O O O O Dy La La O O O Dy O O La La La O O La O", "tags": "11011111001111111000010010000111011000100000100000101010101000101110011111122212122121211121221121222221222111211212211212111112221221221112221111111111111111111111", "positions_angstrom": [[10.005, 2.798, 11.572], [4.443, 5.397, 12.951], [5.498, 1.942, 8.015], [9.488, 1.982, 16.751], [8.634, 2.269, 12.284], [3.592, 8.234, 10.08], [2.631, 6.987, 9.612], [2.184, 4.318, 14.012], [8.62, 5.064, 6.916], [3.021, 6.167, 8.222], [3.475, 2.364, 12.591], [9.977, 4.36, 14.471], [5.107, 8.106, 10.727], [7.121, 2.922, 12.3], [9.419, 6.916, 14.889], [9.153, 5.391, 15.363], [7.287, 9.217, 14.168], [2.45, 4.68, 6.013], [6.457, 4.384, 8.244], [3.416, 8.642, 6.477], [3.221, 0.674, 7.655], [8.202, 5.798, 9.494], [1.993, 8.897, 7.273], [6.089, 3.212, 7.193], [7.276, 4.411, 11.686], [8.752, 9.887, 7.538], [2.376, 6.126, 6.707], [6.188, 8.374, 8.028], [5.011, 3.895, 6.19], [3.827, 1.533, 10.123], [4.244, 5.437, 11.402], [4.413, 2.499, 11.284], [9.232, 0.253, 6.238], [8.466, 5.352, 11.022], [2.139, 2.846, 13.412], [0.744, 7.982, 7.799], [3.233, 3.182, 8.008], [9.786, 8.64, 7.71], [1.127, 7.563, 9.347], [7.53, 5.58, 8.032], [8.826, 3.444, 6.817], [0.48, 1.343, 7.856], [0.002, 1.269, 6.296], [3.533, 9.895, 5.446], [2.703, 5.978, 10.914], [3.462, 3.5, 6.409], [7.404, 2.807, 6.345], [4.726, 8.61, 7.41], [8.807, 0.345, 8.857], [3.287, 2.171, 5.502], [1.752, 1.839, 14.593], [3.953, 1.818, 8.557], [5.139, 0.272, 13.994], [2.821, 0.724, 6.049], [5.309, 6.492, 10.765], [9.991, 2.781, 5.889], [4.365, 3.994, 10.7], [9.069, 2.975, 8.359], [5.741, 9.228, 13.718], [6.768, 6.92, 7.609], [9.789, 1.638, 8.916], [0.836, 6.633, 6.869], [5.78, 1.592, 14.739], [7.237, 9.408, 7.364], [5.981, 2.11, 11.48], [10.34, 1.774, 10.399], [8.956, 6.517, 11.96], [3.229, 7.18, 5.796], [1.272, 0.677, 5.535], [9.773, 4.301, 11.018], [0.844, 2.856, 12.407], [6.146, 8.661, 9.622], [2.702, 8.727, 17.177], [2.539, 5.277, 16.961], [2.241, 1.664, 20.234], [11.38, 5.392, 24.234], [3.323, 5.397, 24.274], [8.891, 3.649, 22.466], [3.718, 2.016, 18.875], [2.175, 0.142, 23.854], [9.783, 5.334, 16.884], [11.417, 3.641, 22.277], [3.324, 8.891, 24.274], [7.698, 5.348, 20.369], [6.124, 5.403, 24.215], [11.415, 0.153, 20.222], [4.755, 8.896, 22.739], [1.126, 3.47, 20.23], [3.972, 5.391, 18.328], [4.992, 8.855, 20.622], [6.126, 1.903, 24.217], [2.822, 6.796, 19.369], [11.417, 7.143, 22.278], [6.166, 7.148, 22.257], [6.953, 1.275, 15.809], [7.493, 1.934, 20.237], [10.008, 5.399, 22.762], [5.229, 5.477, 16.682], [10.007, 1.899, 22.761], [2.175, 7.144, 23.856], [8.893, 7.151, 22.466], [7.416, 0.151, 23.849], [6.124, 8.901, 24.213], [3.765, 8.698, 18.84], [2.176, 3.643, 23.856], [3.637, 0.143, 22.456], [6.164, 3.646, 22.261], [7.86, 7.033, 18.497], [1.663, 7.121, 14.51], [2.791, 3.924, 19.297], [7.417, 3.65, 23.848], [10.445, 7.335, 18.57], [7.466, 8.886, 20.274], [8.564, 5.401, 24.278], [5.001, 1.924, 20.61], [3.639, 3.646, 22.459], [11.38, 8.9, 24.233], [8.892, 8.958, 18.8], [2.425, 1.65, 17.427], [3.326, 1.893, 24.273], [10.239, 0.1, 18.64], [7.417, 7.151, 23.846], [5.098, 5.387, 20.448], [10.586, 5.427, 20.496], [6.432, 7.089, 20.106], [9.152, 5.38, 18.841], [5.163, 3.468, 18.44], [4.756, 1.896, 22.742], [8.567, 1.902, 24.284], [8.889, 0.153, 22.467], [6.45, 3.67, 20.111], [8.564, 8.902, 24.279], [4.755, 5.398, 22.741], [6.294, 0.165, 20.072], [3.636, 7.146, 22.454], [10.007, 8.902, 22.76], [10.195, 8.898, 20.644], [7.8, 3.741, 18.374], [7.675, 0.166, 18.522], [6.164, 0.149, 22.26], [11.384, 1.893, 24.23], [11.415, 0.14, 22.274], [1.109, 7.321, 20.173], [8.98, 1.853, 18.666], [4.685, 0.126, 18.666], [8.849, 8.856, 16.771], [7.561, 5.203, 15.494], [11.186, 9.812, 15.448], [6.412, 3.619, 16.505], [10.969, 5.989, 12.948], [9.046, 0.216, 15.27], [4.654, 2.403, 15.577], [5.329, 8.839, 12.163], [10.204, 1.886, 20.614], [11.068, 7.848, 16.249], [5.209, 7.326, 18.457], [10.392, 3.566, 18.707], [7.008, 7.476, 16.06], [1.028, 3.452, 16.369], [2.836, 0.089, 15.702], [2.195, 9.139, 20.057], [4.988, 8.249, 14.788], [3.651, 6.07, 14.918], [6.556, 2.765, 13.81]]}, "notes_on_the_results": {"known_limit": "Where our DFT code holds a lanthanide's 4f shell in the core, it uses pslibrary's PAW files with an added f projector. That projector was set by agreement with VASP, so a repeat in VASP isn't wholly independent. "}, "run_times": ["melt and quench of 2 cells with the learned potential PET-MAD, 64 runs (164 atoms): 2,838 to 6,521 s each on 4 vCPUs (AMD EPYC, Intel Xeon).", "r²SCAN relaxation in our DFT code, 127 runs (164 atoms): 148 to 838 s each on 16 vCPUs (AMD EPYC, Intel Xeon).", "HSE06 single point in our DFT code, 4 runs (164 atoms): 502 to 893 s each on 16 vCPUs (AMD EPYC, Intel Xeon)."]}